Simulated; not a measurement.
{"formula": "Hf3O3N2", "space_group": "Cmc2_1", "property": "dielectric response", "method": {"name": "r²SCAN perturbation theory, at 0 K", "program": "dft", "known_error": "In our tests against measurements, in r²SCAN, electronic permittivities over 5, in transition metals' compounds, were typically 16% too high (12 crystals), and static ones under 20 in those compounds were 13% off (10, mostly measured at room temperature)."}, "notes": ["The indices and the reflectance, at normal incidence, hold well below the gap and above the vibrations, and the polarisability is by Clausius and Mossotti's relation. A single permittivity is a mean over directions, and the single index and the reflectance follow from the mean electronic permittivity. The principal indices are listed lowest first, and the birefringence is their spread.", "Tensors have x along a and y in the plane of a and b, and a Born tensor is that of the atom at its site's listed position, with a row for each direction of the field. An element's sites are numbered in the structure's order.", "The listed frequencies are harmonic, at Γ and transverse, with each degenerate set given once. Stability away from Γ wasn't calculated.", "The static permittivity is for a cell that keeps its shape, so it leaves out any part from a piezoelectric strain.", "The values leave out spin–orbit coupling.", "The remaining notes are on the crystal's structure and ground state.", "The gap in r²SCAN is typically 20 to 30% too narrow, by our tests."], "caution": "Some of these results are doubtful; see the notes after them.", "values": {"static_permittivity": 16.3, "electronic_permittivity": 5.05, "ionic_permittivity": 11.2, "refractive_index": 2.25, "principal_refractive_indices": [2.178, 2.258, 2.301], "birefringence": 0.124, "reflectance_below_the_gap": 0.147, "electronic_polarisability_Å3_per_formula_unit": 15.4, "static_permittivity_tensor": [[12.6, 0, 0], [0, 15.2, 0], [0, 0, 21.2]], "electronic_permittivity_tensor": [[4.74, 0, 0], [0, 5.3, 0], [0, 0, 5.1]], "born_charges_e": [{"site": "Hf1", "mean": 4.6, "tensor": [[4.9, 0, 0], [0, 4.79, 0.55], [0, 0.54, 4.11]]}, {"site": "Hf2", "mean": 4.87, "tensor": [[4.46, 0, 0], [0, 6.04, 0.08], [0, 0.34, 4.1]]}, {"site": "Hf3", "mean": 5.22, "tensor": [[4.32, 0, 0], [0, 4.57, -0.22], [0, -0.94, 6.78]]}, {"site": "O1", "mean": -2.55, "tensor": [[-0.74, 0, 0], [0, -3.68, -0.68], [0, -0.95, -3.21]]}, {"site": "O2", "mean": -2.69, "tensor": [[-3.59, 0, 0], [0, -1.75, 0.36], [0, 0.06, -2.71]]}, {"site": "O3", "mean": -2.71, "tensor": [[-3.76, 0, 0], [0, -2.35, -0.31], [0, -0.1, -2.02]]}, {"site": "N1", "mean": -3.32, "tensor": [[-1.16, 0, 0], [0, -4.76, 0.37], [0, 1.13, -4.03]]}, {"site": "N2", "mean": -3.43, "tensor": [[-4.42, 0, 0], [0, -2.86, 0.05], [0, 0.27, -3.01]]}], "infrared_active_frequencies_cm-1": [86, 104, 117, 120, 131, 136, 141, 157, 170, 174, 206, 218, 241, 261, 276, 307, 319, 352, 353, 392, 414, 428, 462, 463, 463, 511, 531, 541, 543, 587, 605, 636, 686, 713, 752, 814, 821], "permittivity_that_each_adds": [0.18, 0.02, 0.0, 0.08, 0.0, 0.02, 0.07, 0.03, 0.0, 0.03, 0.37, 0.0, 0.27, 2.5, 0.22, 0.39, 0.71, 1.27, 0.56, 0.66, 0.06, 0.11, 2.15, 0.19, 0.0, 0.31, 0.34, 0.04, 0.0, 0.25, 0.12, 0.0, 0.04, 0.03, 0.1, 0.02, 0.08], "other_optical_frequencies_cm-1": [84, 89, 138, 193, 258, 498, 549, 658], "highest_polar_longitudinal_frequency_cm-1": 875}, "structure": {"cell": {"a": 3.939, "b": 10.621, "c": 10.708}, "sites": [["Hf", "4a", 0, 0.1362, 0], ["Hf", "4a", 0, 0.1363, 0.3851], ["Hf", "4a", 0, 0.1847, 0.6949], ["O", "4a", 0, 0.0438, 0.5631], ["O", "4a", 0, 0.2455, 0.2066], ["O", "4a", 0, 0.309, 0.8646], ["N", "4a", 0, 0.0475, 0.8316], ["N", "4a", 0, 0.294, 0.5213]], "relaxed_in": "r²SCAN", "starting_structure": "a calculated one from the Alexandria database"}, "ground_state": {"method": "r²SCAN", "program": "dft", "energy_above_hull_meV_per_atom": 89, "magnetic_order": "none"}, "notes_on_the_results": {"notes": ["The k-mesh may be coarse for the vibrations. It wasn't refined further, since a small error in their forces would change the static permittivity by under 4%.", "Of the 11.2 that the ions add to the mean permittivity, 2.50 comes from the vibration at 261 cm⁻¹ (kinetic energy 68% O, 18% Hf and 14% N), 2.15 from that at 462 cm⁻¹ (71% O and 21% N) and 1.27 from that at 352 cm⁻¹ (80% O and 13% Hf). The lowest vibration that adds 0.1 or more is at 86 cm⁻¹ (89% Hf), and adds 0.18. The polar vibrations' mean frequency, weighted by what each adds and taken over inverse squares, is 286 cm⁻¹.", "The lowest optical vibration's kinetic energy is 89% Hf, and the highest one's 90% N.", "The remaining notes are on the crystal's structure and ground state.", "The crystal lies 89 meV per atom above another structure of this formula, one from our own calculations in space group Cmc2_1 too but with its atoms arranged differently."]}, "run_times": {"this_property": ["r²SCAN DFPT Γ-point phonons, permittivity and Born charges with their ground state (16 atoms, 48 k-points, further k-points of its own for the field's response): 2.2 min on 16 vCPUs (Intel Xeon)."]}}